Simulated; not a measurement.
{"formula": "BiIrTe", "space_group": "P2_1/c", "property": "Bader charges", "method": {"name": "r²SCAN+rVV10, with Bader's analysis of the density", "program": "our DFT code", "known_error": "In our tests on over 100 crystals, our DFT code's and VASP's mean charges of an element differed by 0.01 e in the median, and by about 0.3 e at most, in perchlorates, where our DFT code's match a calculation with all the electrons."}, "notes": ["A Bader charge is not an oxidation state: in a salt it's usually smaller, and in an alloy it also counts how the atoms share the space.", "Our own script averages the atoms' charges, and gives any maximum of the density on a bond between two like atoms of a non-metal or metalloid to those atoms.", "Electrons between the atoms, as in an electride, count as an atom's unless the density has a maximum there.", "The values leave out spin–orbit coupling."], "structure": {"cell": {"a": 6.806, "b": 6.533, "c": 6.808, "beta": 105.6}, "sites": [["Bi", "4e", 0.1378, 0.1383, 0.3628], ["Ir", "4e", 0.259, 0.507, 0.253], ["Te", "4e", 0.3582, 0.6296, 0.641]], "relaxed_in": "r²SCAN+rVV10", "starting_structure": "a calculated one from the Alexandria database"}, "values": {"mean_charges_e": {"Bi": 0.51, "Ir": -0.59, "Te": 0.08}, "mean_basin_volumes_Å3": {"Bi": 25.0, "Ir": 21.8, "Te": 26.1}}, "ground_state": {"method": "r²SCAN+rVV10", "program": "our DFT code", "energy_above_hull_meV_per_atom": 18, "magnetic_order": "none"}, "notes_on_the_results": {"notes": ["The remaining notes are on the crystal's structure and ground state.", "The crystal lies 18 meV per atom above another structure of this formula, one from the Materials Project in space group P2_13.", "Spin–orbit coupling takes the ground state's density of states at the Fermi level from 0.13 to 0.09 per eV per atom."]}, "run_times": {"this_property": ["Our DFT code, r²SCAN+rVV10 single point with Bader charges (12 atoms, 288 k-points): 26 s on 16 vCPUs (Intel Xeon)."]}}